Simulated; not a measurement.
{"formula": "PdPt4Zn5", "space_group": "P4/mmm", "property": "plasma frequency and Fermi velocity", "method": {"name": "r²SCAN", "program": "The DFT code and BoltzTraP2 26.3.1", "known_error": "In our tests on 28 metals, its plasma frequencies missed the measured ones by 13% in the median and were mostly too high, most of all in the magnets Fe and FeSn, at 1.7 and 2.6 times the measured."}, "notes": ["BoltzTraP2 interpolated the bands from 162 irreducible k-points. The sums over the Fermi surface are at 300 K, without spin–orbit coupling. The plasma frequency is Drude's, unscreened. All electrons are taken to have one mean free path λ, which isn't calculated. Correlations that make electrons heavier are left out."], "values": {"plasma_frequency_eV": 7.24, "rms_fermi_velocity_1e5_m_per_s": 11.8, "resistivity_times_mean_free_path_1e-16_ohm_m2": 11.8, "lowest_plasma_frequency_eV": 6.78, "highest_plasma_frequency_eV": 8.09, "resistivity_times_mean_free_path_along_best_axis_1e-16_ohm_m2": 10.0, "resistivity_times_mean_free_path_along_worst_axis_1e-16_ohm_m2": 12.9}, "structure": {"cell": {"a": 2.86, "c": 17.228}, "sites": [["Pd", "1a", 0, 0, 0], ["Pt", "2g", 0, 0, 0.1981], ["Pt", "2g", 0, 0, 0.3994], ["Zn", "1d", 0.5, 0.5, 0.5], ["Zn", "2h", 0.5, 0.5, 0.0987], ["Zn", "2h", 0.5, 0.5, 0.2991]], "relaxed_in": "r²SCAN", "starting_structure": "a calculated one from the Alexandria database"}, "ground_state": {"method": "r²SCAN", "program": "dft", "energy_above_hull_meV_per_atom": 3, "magnetic_order": "none"}, "notes_on_the_results": {"notes": ["The plasma frequency is 6.78 eV in the ab plane and 8.09 along c, with a root mean square of 7.24. On their own k-mesh, these sums have 0.20 states per eV and atom at the Fermi level.", "The resistivity times λ is 12.9 × 10⁻¹⁶ Ω m² in the ab plane and 10.0 along c, with a harmonic mean of 11.8."]}, "run_times": {"this_property": ["r²SCAN single point with band energies (10 atoms, 392 k-points, bands at 70 k-points): 31 s on 4 vCPUs (AMD EPYC).", "r²SCAN single point with band energies, 2 runs (10 atoms, 392 k-points): 10 s (bands at 162 k-points) and 15 s (bands at 320 k-points) on 16 vCPUs (AMD EPYC).", "BoltzTraP2, band interpolation and Boltzmann transport, 2 runs (10 atoms, 12 bands): 15 s (70 irreducible k-points) and 15 s (162 irreducible k-points) on 4 vCPUs (AMD EPYC).", "Together these used 11 vCPU-minutes."]}}